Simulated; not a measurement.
{"formula": "V5Mo6Al", "space_group": "Cmmm", "property": "magnetic ground state among collinear orders", "method": {"name": "r²SCAN", "program": "dft", "known_error": "On metals of V to Ni other than oxides and halides in our tests, it told rightly whether a magnet has a net moment or is an antiferromagnet in 82 of 96, made strong magnets' net moments 14% too large on average, and gave moments to 13 of 22 that have no magnetic order. Its competing phases and elements may have used any of our builds. Put on one zero, their energies agreed within 0.13 meV per atom in nine of ten, but about one magnetic run in fifty ended in another state."}, "notes": ["The moments are spins alone, and a site's is that within a sphere whose radius is about 0.4 of its atom's shortest bond.", "A label such as V1 counts that element's sites, in the structure's order.", "Moments that are too large can reverse the polarisation's sign, as they do in iron.", "In our tests r²SCAN made most magnetic metals' net moments too large, a few by over half. A weak moment can be several times too large, and even a large one may not be real."], "caution": "Some of these results are doubtful; see the notes after them.", "structure": {"cell": {"a": 4.409, "b": 9.279, "c": 8.563}, "sites": [["V", "2a", 0, 0, 0], ["V", "4i", 0, 0.3375, 0], ["V", "4j", 0, 0.3245, 0.5], ["Mo", "4l", 0, 0.5, 0.2537], ["Mo", "8n", 0, 0.1673, 0.2443], ["Al", "2d", 0, 0, 0.5]], "relaxed_in": "r²SCAN", "starting_structure": "a calculated one from the Alexandria database"}, "values": {"magnetic_order": "ferrimagnetic", "kind_of_order_is_decided_in_this_method": true, "net_moment_μB_per_formula_unit": 2.17, "magnetisation_T": 0.14, "site_moments_μB": {"V1": -0.26, "V2": 0.46, "V3": 0.68, "Mo1": -0.14}, "spin_polarisation_at_fermi_level_percent": -8, "list_of_orders": [{"order": "the ground state's order (spins opposed in none of the V3–V3 pairs at 2.60 Å, all of the V1–V2 pairs at 2.67 Å and none of the V3–V3 pairs at 3.26 Å)", "energy_meV_per_magnetic_atom": 0}, {"order": "another order (0.5 μB on only 2/5 of the V)", "energy_meV_per_magnetic_atom": 7.5}, {"order": "spins opposed in half of the V3–V3 pairs at 2.60 Å and all at 3.26 Å (0.4 μB on only 2/5 of the V)", "energy_meV_per_magnetic_atom": 8.6}, {"order": "spins opposed in all of the V3–V3 pairs at 2.60 Å and none at 3.26 Å (0.3 μB on only 2/5 of the V)", "energy_meV_per_magnetic_atom": 10.0}]}, "ground_state": {"method": "r²SCAN", "program": "dft", "energy_above_hull_meV_per_atom": 80}, "notes_on_the_results": {"notes": ["By their coarse meshes of k-points, the list's energies can be several meV off.", "The polarisation is averaged over about 0.1 eV, and is negative since it favours the minority spin.", "This is the lowest state found from 29 collinear starts. The list's distances and energies, per magnetic atom, are from rougher runs with fewer k-points, on the structure relaxed from parallel spins. Some spins of a parallel start turned over by themselves, so there is no relaxed parallel state to compare with. The list leaves out further states, from +9.5 up. The atoms that count as magnetic here are 4/5 of the V."]}}